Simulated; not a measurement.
{"material": "amorphous SiO₂/largely crystalline HfO₂ with an oxide layer of 50% Mg and 50% Po, at 10.9×10¹⁴ cations/cm²", "family": "thinner and thicker dipole layers between amorphous silica and largely crystalline hafnia", "design": {"dopant": "Mg", "codopant": "Po", "share": 50, "cations": 12}, "added_cations_1e14_per_cm2": {"Mg": 5.44, "Po": 5.44}, "method": "Learned potentials made this structure. NEP89 quenched the two films, and PET-MAD relaxed them, and then, with every mass set to 25 u, melted the middle of the stack at 5000 K, held it at 3200 K for 4.5 ps, cooled it to 1400 K in 9 ps and then to 100 K, and relaxed it. r²SCAN at 500 eV (PAW, Γ point, dipole correction) then relaxed it for up to 12 steps, towards 0.12 eV/Å. Atoms tagged 0 stayed where the potentials put them, and those tagged 2 moved as one body. The undoped stacks' and crystalline oxides' values were calculated beforehand in the DFT code, with the same PAW files. A threshold shift is the vacuum step of a blank, which is the same stack with a layer of HfO₂, less this stack's. The blank's layer has as many cations as this one. What HSE06 adds to the blank is taken from a blank with eight. No cell was tested for whether bonds still join the silica to the hafnia.", "check_against_measurements": "At this dose the method failed its check. With La, Al and Y, mean shifts from the blank were 0.37 V off, where predicting no shift gives 0.29, though the three came out in the measured order. From the stack with no layer, which wasn't the check's zero, they were 0.20 V off. The measured values were interpolated or scaled from other doses, and the other elements and quantities are unchecked at this one. Measured with Mg alone, in other stacks: −0.2 V (Ritzenthaler et al., ICICDT 2015) and −0.5 V (Sato et al., VLSI Symposium 2008), both at unknown doses. No measured shift was compared for Po.", "limits": "There is no silicon channel, gate metal or fixed charge, and the layer was put at the interface by hand. The potentials have no explicit long-range electrostatics. PET-MAD's energies favour large dipoles more than r²SCAN's do, so it probably exaggerates differences between layers. The slab's free faces can set its gap. The melt's height is fixed by an assumed volume for each oxide, which the added thickness mostly repeats.", "note": "This is one small glass. Its step scatters from glass to glass by 0.6 to 1.2 V, depending on the layer, so only the mean of many is a prediction. A state's shares are as the DFT code divides it among the atoms, and another division would give other shares.", "zero_of_the_shifts": "The blank only adds HfO₂ to HfO₂, which should shift nothing, yet its vacuum step lies 0.41 ± 0.05 V from that of the stack with no layer, for an unknown cause. So the zero of these shifts is unsure by about that much, and those from the blank were mostly more negative than the measured ones.", "threshold_shift_of_all_cells_V": {"mean": -0.661, "standard_error": 0.072, "cells": 127, "mean_from_the_stack_with_no_layer": -0.252}, "r2SCAN": {"vacuum_step_hafnia_less_silica_eV": -0.468, "slab_gap_eV": 3.059, "highest_filled_state_shares": {"Si": 0.0, "O": 0.95, "Hf": 0.04, "Po": 0.0, "Mg": 0.0}, "lowest_empty_state_shares": {"Si": 0.03, "O": 0.51, "Hf": 0.01, "Po": 0.44, "Mg": 0.01}, "threshold_shift_V": -1.19, "largest_force_left_eV_per_angstrom": 0.073, "dopants": {"Mg": {"effective_coordination_number": 3.92, "oxygen_bond_angstrom": 1.993, "share_of_its_oxygens_on_Si": 0.29, "share_of_its_oxygens_on_Hf": 0.41}, "Po": {"effective_coordination_number": 3.51, "oxygen_bond_angstrom": 2.059, "share_of_its_oxygens_on_Si": 0.18, "share_of_its_oxygens_on_Hf": 0.55}}, "Si_O_Si_bridges": 41, "oxygens_on_one_Si": 14, "O_O_bonds": 0}, "structure_from_the_learned_potentials": {"cell_angstrom": [10.5, 10.5, 30.0], "elements": "Si O Si Si Si O O O O Si O O Si O O O O O Si O O Si O O Si Si O Si O Si O O O O Si O O Si O Si O O O Si Si O Si Si Si O Si O O O Si O O O O O O O O Si O O O O O Si O O Hf O Hf O O O O O O Hf O O O Hf Hf O Hf O O Hf Hf Hf O O Hf O Hf O O Hf Hf Hf O Hf O O O Hf O O Hf Hf Hf O O O O O O Hf O O Hf O O O O O O O O O O Hf O O Hf Hf O O O O O O O O O O Po Mg O Mg O O Mg Mg Po O Mg O O Po O Po O O O O O Po Po Mg", "tags": "000010011100010000011100110110011101101110000110110000111001101111001000221212122212212122222111211121122122221122122121122111222221111112111111111111111111111111111111111111", "positions_angstrom": [[8.664, 9.329, 6.216], [10.185, 8.838, 6.155], [7.684, 6.596, 6.069], [7.259, 2.282, 8.495], [8.007, 8.577, 11.61], [2.057, 10.131, 6.137], [5.978, 1.662, 7.701], [2.852, 5.204, 11.075], [1.024, 9.007, 12.891], [2.887, 2.378, 9.081], [9.453, 3.037, 5.222], [3.985, 9.291, 7.612], [4.941, 5.082, 6.242], [10.101, 10.416, 9.343], [10.035, 4.465, 7.471], [1.264, 8.725, 8.201], [8.048, 9.364, 7.736], [1.68, 3.224, 8.268], [7.469, 8.053, 8.536], [0.133, 3.989, 18.751], [3.737, 7.368, 9.781], [3.405, 0.087, 10.831], [6.226, 5.941, 5.726], [8.746, 0.332, 5.606], [5.336, 4.406, 9.157], [4.087, 6.282, 10.978], [8.416, 2.32, 7.38], [9.064, 0.654, 10.356], [4.198, 3.287, 9.199], [5.539, 1.998, 6.155], [4.389, 0.881, 5.885], [5.836, 1.543, 14.263], [10.468, 4.144, 16.142], [7.726, 1.3, 9.677], [3.386, 0.126, 6.926], [2.951, 1.662, 10.561], [0.51, 5.028, 9.918], [2.026, 5.938, 6.09], [3.899, 10.368, 12.34], [10.011, 0.578, 17.669], [6.82, 3.726, 9.083], [6.88, 1.986, 5.233], [7.811, 8.13, 5.468], [4.512, 8.522, 8.913], [0.859, 4.606, 8.385], [9.915, 1.865, 10.953], [1.277, 5.164, 11.363], [1.22, 8.806, 6.579], [6.927, 5.21, 16.025], [5.341, 5.383, 10.433], [9.922, 4.499, 5.842], [8.8, 5.603, 5.447], [1.813, 5.718, 7.69], [5.887, 7.891, 8.395], [0.226, 7.922, 12.036], [0.614, 4.036, 12.327], [4.505, 6.868, 12.412], [4.932, 5.23, 7.846], [3.539, 5.602, 5.624], [2.035, 9.833, 10.431], [2.176, 0.922, 14.44], [0.9, 5.006, 5.326], [4.597, 9.803, 9.974], [0.785, 9.339, 9.583], [7.91, 8.019, 10.071], [6.688, 8.185, 12.394], [4.967, 3.49, 5.931], [1.839, 7.519, 5.836], [0.938, 6.492, 12.248], [8.409, 1.913, 5.808], [7.998, 6.759, 7.683], [3.024, 1.074, 8.17], [5.988, 5.304, 23.252], [7.1, 3.554, 22.962], [4.847, 10.423, 20.527], [9.821, 0.052, 22.764], [9.911, 9.723, 16.786], [7.43, 1.805, 24.776], [1.706, 8.785, 15.727], [4.622, 1.802, 24.728], [9.82, 3.547, 22.76], [3.324, 0.052, 24.351], [4.862, 9.038, 18.809], [1.852, 0.051, 22.959], [7.101, 0.057, 22.962], [4.543, 7.268, 20.671], [0.736, 1.802, 23.241], [8.931, 2.548, 13.436], [0.738, 8.802, 23.243], [2.18, 8.803, 24.773], [2.179, 1.804, 24.767], [8.576, 3.552, 24.349], [0.738, 5.3, 23.242], [9.808, 3.719, 20.621], [0.705, 6.864, 19.089], [9.165, 7.752, 12.463], [5.989, 8.806, 23.25], [8.247, 3.311, 19.351], [1.8, 5.16, 19.277], [0.644, 5.237, 21.088], [4.572, 0.055, 22.768], [6.971, 5.046, 19.49], [9.004, 3.574, 17.406], [8.575, 0.054, 24.351], [7.432, 5.303, 24.778], [3.375, 4.886, 16.119], [9.874, 1.803, 24.72], [4.622, 5.303, 24.726], [1.85, 7.052, 22.96], [5.986, 1.805, 23.251], [7.18, 4.444, 12.708], [8.602, 5.564, 20.611], [3.324, 7.051, 24.352], [3.322, 3.552, 24.351], [9.814, 7.279, 20.548], [9.819, 7.051, 22.76], [4.622, 8.802, 24.723], [0.583, 8.71, 21.175], [2.179, 5.302, 24.772], [3.398, 8.824, 20.916], [3.173, 0.701, 19.704], [8.578, 7.052, 24.351], [7.432, 8.808, 24.777], [3.378, 5.6, 20.445], [4.442, 3.618, 20.598], [5.786, 5.186, 21.183], [4.571, 7.052, 22.767], [9.874, 5.3, 24.717], [4.571, 3.552, 22.768], [1.851, 3.554, 22.955], [9.874, 8.797, 24.72], [10.068, 7.029, 15.828], [4.973, 9.525, 14.819], [8.439, 8.85, 20.757], [7.689, 5.344, 17.509], [7.081, 8.594, 18.897], [9.975, 0.053, 19.211], [7.1, 7.056, 22.967], [2.741, 1.764, 18.005], [0.322, 8.011, 17.46], [0.136, 1.937, 21.098], [2.783, 3.308, 19.398], [3.23, 3.062, 16.585], [6.103, 6.866, 19.253], [7.563, 3.722, 15.764], [6.961, 8.702, 16.925], [8.868, 1.603, 17.2], [1.972, 9.024, 18.255], [5.446, 1.838, 21.127], [8.499, 10.115, 11.474], [0.073, 5.382, 14.604], [8.216, 7.976, 15.559], [2.639, 5.909, 17.578], [7.111, 2.964, 14.016], [5.514, 3.784, 19.005], [5.311, 5.249, 15.988], [6.498, 6.247, 13.019], [4.045, 0.759, 14.088], [8.652, 0.378, 20.758], [7.982, 9.663, 14.557], [1.863, 9.715, 20.147], [2.07, 5.422, 14.698], [0.942, 1.283, 17.459], [3.67, 8.93, 17.046], [9.034, 7.845, 18.561], [0.701, 10.178, 14.596], [3.863, 0.415, 16.921], [0.181, 8.126, 10.449], [7.375, 6.319, 14.919], [5.922, 8.742, 21.186], [6.861, 0.056, 19.495], [9.017, 3.582, 11.796], [6.606, 0.083, 15.635], [4.914, 8.776, 12.911]]}, "structure_after_r2SCAN": {"cell_angstrom": [10.5, 10.5, 30.0], "elements": "Si O Si Si Si O O O O Si O O Si O O O O O Si O O Si O O Si Si O Si O Si O O O O Si O O Si O Si O O O Si Si O Si Si Si O Si O O O Si O O O O O O O O Si O O O O O Si O O Hf O Hf O O O O O O Hf O O O Hf Hf O Hf O O Hf Hf Hf O O Hf O Hf O O Hf Hf Hf O Hf O O O Hf O O Hf Hf Hf O O O O O O Hf O O Hf O O O O O O O O O O Hf O O Hf Hf O O O O O O O O O O Po Mg O Mg O O Mg Mg Po O Mg O O Po O Po O O O O O Po Po Mg", "tags": "000010011100010000011100110110011101101110000110110000111001101111001000221212122212212122222111211121122122221122122121122111222221111112111111111111111111111111111111111111", "positions_angstrom": [[8.664, 9.329, 6.216], [10.185, 8.838, 6.155], [7.684, 6.596, 6.069], [7.259, 2.282, 8.495], [7.913, 8.615, 11.593], [2.057, 10.131, 6.137], [5.978, 1.662, 7.701], [2.756, 5.237, 11.144], [0.74, 9.198, 12.897], [2.872, 2.38, 9.075], [9.453, 3.037, 5.222], [3.985, 9.291, 7.612], [4.941, 5.082, 6.242], [10.134, 10.538, 9.324], [10.035, 4.465, 7.471], [1.264, 8.725, 8.201], [8.048, 9.364, 7.736], [1.68, 3.224, 8.268], [7.469, 8.053, 8.536], [-0.545, 4.383, 18.81], [3.703, 7.365, 9.749], [3.361, 0.087, 10.801], [6.226, 5.941, 5.726], [8.746, 0.332, 5.606], [5.309, 4.41, 9.167], [3.999, 6.306, 10.982], [8.416, 2.32, 7.38], [9.092, 0.704, 10.392], [4.186, 3.277, 9.206], [5.539, 1.998, 6.155], [4.389, 0.881, 5.885], [5.434, 1.843, 14.245], [9.813, 4.552, 16.174], [7.761, 1.358, 9.703], [3.386, 0.126, 6.926], [2.888, 1.659, 10.543], [0.48, 5.036, 9.91], [2.026, 5.938, 6.09], [3.805, 10.424, 12.32], [9.396, 0.962, 17.65], [6.795, 3.725, 9.092], [6.88, 1.986, 5.233], [7.811, 8.13, 5.468], [4.512, 8.522, 8.913], [0.859, 4.606, 8.385], [9.898, 1.858, 11.133], [1.16, 5.27, 11.393], [1.22, 8.806, 6.579], [6.368, 5.552, 16.034], [5.251, 5.376, 10.456], [9.922, 4.499, 5.842], [8.8, 5.603, 5.447], [1.813, 5.718, 7.69], [5.887, 7.891, 8.395], [0.103, 8.036, 12.009], [0.37, 4.253, 12.398], [4.421, 6.954, 12.39], [4.932, 5.23, 7.846], [3.539, 5.602, 5.624], [2.013, 9.793, 10.424], [1.77, 1.125, 14.253], [0.9, 5.006, 5.326], [4.574, 9.806, 9.973], [0.749, 9.383, 9.556], [7.842, 8.005, 10.082], [6.576, 8.326, 12.382], [4.967, 3.49, 5.931], [1.839, 7.519, 5.836], [0.923, 6.671, 12.176], [8.409, 1.913, 5.808], [7.998, 6.759, 7.683], [3.024, 1.074, 8.17], [5.247, 5.731, 23.301], [6.359, 3.981, 23.011], [4.183, 10.844, 20.561], [9.08, 0.479, 22.813], [9.304, 10.121, 16.753], [6.69, 2.232, 24.825], [1.126, 9.142, 15.754], [3.881, 2.229, 24.777], [9.079, 3.974, 22.809], [2.583, 0.478, 24.4], [4.24, 9.517, 18.816], [1.111, 0.478, 23.008], [6.36, 0.484, 23.011], [3.849, 7.654, 20.74], [-0.005, 2.228, 23.29], [8.68, 2.59, 13.526], [-0.003, 9.229, 23.293], [1.439, 9.23, 24.823], [1.438, 2.231, 24.816], [7.835, 3.979, 24.398], [-0.003, 5.727, 23.291], [9.086, 4.152, 20.675], [0.057, 7.262, 19.108], [9.048, 7.752, 12.441], [5.248, 9.233, 23.299], [7.548, 3.707, 19.4], [1.135, 5.56, 19.352], [-0.075, 5.672, 21.127], [3.831, 0.482, 22.817], [6.26, 5.463, 19.516], [8.371, 3.951, 17.491], [7.834, 0.481, 24.4], [6.692, 5.73, 24.827], [2.833, 5.344, 16.239], [9.133, 2.23, 24.769], [3.881, 5.73, 24.776], [1.109, 7.479, 23.009], [5.245, 2.232, 23.3], [7.193, 4.667, 12.744], [7.894, 5.989, 20.621], [2.584, 7.478, 24.401], [2.581, 3.979, 24.4], [9.16, 7.672, 20.579], [9.078, 7.478, 22.809], [3.881, 9.228, 24.773], [-0.133, 9.157, 21.203], [1.438, 5.728, 24.822], [2.716, 9.218, 20.9], [2.518, 1.101, 19.7], [7.837, 7.479, 24.401], [6.691, 9.235, 24.826], [2.665, 5.986, 20.562], [3.744, 4.028, 20.648], [5.093, 5.598, 21.217], [3.83, 7.479, 22.816], [9.133, 5.727, 24.766], [3.83, 3.979, 22.818], [1.11, 3.98, 23.004], [9.133, 9.224, 24.769], [9.485, 7.403, 15.882], [4.518, 9.81, 14.873], [7.751, 9.22, 20.796], [7.065, 5.711, 17.538], [6.42, 9.003, 18.994], [9.35, 0.46, 19.204], [6.359, 7.482, 23.016], [2.095, 2.179, 18.021], [-0.291, 8.438, 17.499], [-0.648, 2.338, 21.128], [2.087, 3.699, 19.46], [2.613, 3.526, 16.661], [5.388, 7.276, 19.27], [6.98, 4.06, 15.777], [6.342, 9.086, 17.001], [8.228, 1.986, 17.222], [1.34, 9.446, 18.278], [4.739, 2.26, 21.169], [8.485, 10.122, 11.447], [-0.489, 5.8, 14.696], [7.625, 8.331, 15.694], [2.107, 6.326, 17.722], [6.839, 3.179, 14.042], [4.8, 4.207, 19.033], [4.765, 5.666, 15.992], [6.352, 6.397, 12.982], [3.666, 0.972, 13.959], [8.041, 0.745, 20.785], [7.409, 9.973, 14.609], [1.185, 10.129, 20.176], [1.482, 5.881, 14.876], [0.314, 1.695, 17.413], [3.063, 9.363, 17.123], [8.404, 8.284, 18.59], [0.266, 10.456, 14.479], [3.213, 0.836, 16.924], [0.028, 8.239, 10.418], [6.91, 6.633, 14.939], [5.225, 9.145, 21.215], [6.21, 0.476, 19.558], [8.905, 3.578, 11.872], [6.071, 0.412, 15.701], [4.812, 8.906, 13.02]]}, "run_times": ["melt and quench of 2 cells with the learned potential PET-MAD, 64 runs (174 atoms): 2,159 to 5,844 s each on 4 vCPUs (AMD EPYC, Intel Xeon).", "r²SCAN relaxation, 128 runs (174 atoms): 508 to 2,954 s each on 16 vCPUs (AMD EPYC, Intel Xeon).", "HSE06 single point, 4 runs (174 atoms): 959 to 1,443 s each on 16 vCPUs (AMD EPYC)."]}